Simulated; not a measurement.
{"formula": "Sc8Ni2In", "space_group": "C2/m", "property": "altermagnetism and spin splitting", "method": {"name": "r²SCAN", "program": "dft", "known_error": "Its classing of a given order agreed with a second analysis for all 137 antiferromagnets in our tests, so it is as sure as the calculated order and structure."}, "notes": ["The remaining notes are on the crystal's structure and ground state.", "r²SCAN can give a metal moments that are too large, or that the real one lacks, and can choose the wrong order."], "values": {"is_altermagnet": false, "largest_spin_moment_within_a_sphere_μB": 0.46}, "structure": {"cell": {"a": 16.496, "b": 3.337, "c": 8.755, "beta": 99.79}, "sites": [["Sc", "4i", 0.1615, 0, 0.5161], ["Sc", "4i", 0.1763, 0, 0.8935], ["Sc", "4i", 0.3574, 0, 0.8077], ["Sc", "4i", 0.4722, 0, 0.3155], ["Ni", "4i", 0.2619, 0, 0.2772], ["In", "2a", 0, 0, 0]], "relaxed_in": "r²SCAN", "starting_structure": "a calculated one from the Alexandria database"}, "ground_state": {"method": "r²SCAN", "program": "dft", "energy_above_hull_meV_per_atom": 61, "magnetic_order": "antiferromagnetic"}, "notes_on_the_results": {"notes": ["In the calculated order, spins are opposed in all of the Sc4–Sc4 pairs at 3.20 Å and in none at 3.34 Å. An element's sites are numbered as they come in the structure. The real crystal's pattern can be another.", "It isn't an altermagnet, since a translation takes one spin's atoms to the other's, which makes the two spins' bands the same at every k-point. None of the orders that were searched is one."]}}